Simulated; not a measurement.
{"material": "amorphous Ge₅₄Ti₄₀Hf₆ oxide", "family": "optical oxide films and glasses", "design": {"base": "Ge", "second": "Ti", "second_percent": 40, "third": "Hf", "third_percent": 6, "fourth": null, "fourth_percent": 0}, "nominal_atomic_percent": {"Ge": 18.0, "Hf": 2.0, "O": 66.67, "Ti": 13.33}, "method": "One cell of this glass, which learned potentials quenched from the melt and DFT then relaxed. One cell's values scatter about the glass's. Springs kept the hot anions from pairing. So fast a quench leaves more disorder than a real glass has, and the composition may really crystallise or unmix. VASP then calculated the cells in r²SCAN+rVV10 at one k-point, without spin. A cell counts as relaxed if no force is over 0.15 eV/Å. A learned potential proposes how the ions follow a strain or a field, and directions in which it slides are pinned. That can leave one cell's modulus a fifth too high. The moduli are Voigt's averages, an upper bound. Neighbours are counted within 1.32 times the cation's usual distance to its three nearest anions, and their means are over the cations. The mean bond length averages each kind of bond's median. The formation energy is from the elements' crystals and molecules, whose runs had their own cutoff and k-meshes, with no correction. The electrons' responses are plain r²SCAN's. The spectrum is of independent electrons on a finer mesh, with the empty bands raised by HSE06's shift. Tauc's line is fitted where α is 30,000 to 200,000 per cm, and no gap is given where it ends well below the cells' lowest transitions. The index is at 633 nm, from ε∞ in a finite field, with that spectrum's dispersion.", "check_against_measurements": {"summary": "Against measurements on dense films and bulk glasses of oxides and oxynitrides, this method's mean error, and its root-mean-square error in a change, were: density 1% low and 5% (45 cases); Young's modulus 18% low and 21% (29 cases); index 1% high and 3% (34 cases); dielectric constant κ 3% low and 37% (76 cases); Tauc gap 13% low and 23% (31 cases, and 1 with no value). Over amorphous materials of all sorts, they were 1% high and 2% for 50 bond lengths, and 1% high and 13% for 53 coordination numbers. No formation energy or thermal conductivity was compared.", "properties": {"density": {"bar": "met", "least_change_taken_as_resolved": "12%"}, "Young's modulus": {"bar": "missed, with an error in a change of 21% (23% among films), against a bar of 11% and 64% for predicting no change", "least_change_taken_as_resolved": "26%"}, "refractive index": {"bar": "missed, with an error in a change of 4.1% among films, against a bar of 3.5% and 19% for predicting no change", "least_change_taken_as_resolved": "7%"}, "dielectric constant κ": {"bar": "missed, with an error in a change of 37% (45% among films), against a bar of 15% and 90% for predicting no change", "least_change_taken_as_resolved": "57%"}, "Tauc gap": {"bar": "missed, with an error in a change of 23%, against a bar of 9% and 39% for predicting no change", "least_change_taken_as_resolved": "26%"}, "mean bond length": {"bar": "missed, with an error in a change of 2.7% among films, against a bar of 2% and 22% for predicting no change", "least_change_taken_as_resolved": "4%"}, "mean coordination number": {"bar": "missed, with an error in a change of 13% (15% among films), against a bar of 10% and 69% for predicting no change", "least_change_taken_as_resolved": "17%"}}}, "atoms_in_the_cell": {"Ge": 18, "Hf": 2, "O": 66, "Ti": 13}, "density_g_per_cm3": 4.255, "youngs_modulus_gpa": 72.381, "mean_coordination": 4.515, "mean_bond_length_angstrom": 1.817, "formation_energy_ev_per_atom": -2.438, "static_dielectric_constant": 14.183, "refractive_index": 1.95, "tauc_gap_ev": 4.569, "bulk_modulus_gpa": 66.273, "shear_modulus_gpa": 27.459, "electronic_dielectric_constant": 3.663, "hse06_gap_between_levels_at_gamma_ev": 4.288, "failures": [], "structure_from_the_learned_potential": {"cubic_cell_side_angstrom": 10.94, "positions_angstrom": {"Ge": [[9.846, 6.995, 0.265], [9.214, 2.509, 2.797], [6.141, 2.904, 2.22], [2.358, 6.407, 8.749], [6.898, 1.06, 6.596], [10.793, 8.227, 8.298], [0.761, 6.657, 5.628], [0.339, 0.527, 7.804], [3.983, 5.409, 0.221], [8.526, 0.681, 9.409], [5.839, 8.833, 10.758], [4.499, 0.357, 0.972], [0.951, 7.588, 2.523], [3.894, 10.615, 3.991], [9.107, 10.01, 1.064], [6.72, 9.309, 7.459], [8.683, 8.219, 5.409], [4.222, 7.094, 3.038]], "Hf": [[2.915, 9.781, 9.356], [10.915, 3.78, 8.31]], "O": [[3.453, 3.387, 5.922], [0.184, 6.75, 3.909], [1.026, 2.373, 7.33], [2.56, 6.915, 2.703], [10.449, 9.907, 8.355], [6.875, 7.741, 0.701], [1.092, 5.424, 8.141], [7.394, 0.101, 8.194], [3.935, 6.344, 7.946], [7.822, 1.953, 10.374], [7.169, 2.568, 7.541], [8.341, 8.869, 6.987], [10.551, 7.542, 6.662], [0.291, 0.371, 6.028], [5.84, 7.762, 6.828], [5.813, 1.938, 5.479], [8.4, 10.18, 10.411], [8.371, 0.737, 5.663], [1.691, 9.706, 0.016], [9.517, 4.08, 6.784], [3.063, 0.78, 5.0], [7.133, 8.374, 4.383], [1.759, 1.55, 1.144], [1.178, 2.709, 4.352], [9.637, 2.974, 1.155], [3.999, 0.237, 10.285], [3.351, 10.731, 2.247], [5.606, 10.89, 3.656], [0.978, 9.31, 2.671], [5.122, 1.905, 1.284], [3.734, 9.018, 4.643], [4.27, 8.369, 10.256], [9.41, 8.317, 1.306], [5.903, 10.487, 6.447], [3.406, 3.801, 0.377], [8.971, 4.092, 9.196], [9.627, 3.919, 3.727], [6.552, 8.527, 9.102], [8.461, 6.494, 5.398], [4.816, 6.545, 4.595], [5.106, 8.455, 2.461], [1.916, 0.21, 8.38], [0.864, 4.947, 5.557], [3.722, 9.181, 7.541], [9.906, 7.273, 9.474], [1.593, 8.038, 8.724], [0.429, 6.708, 1.076], [10.101, 1.143, 3.406], [2.291, 7.294, 6.046], [9.973, 1.446, 8.67], [0.653, 3.541, 10.173], [10.45, 0.124, 0.975], [8.641, 5.702, 0.486], [6.552, 4.675, 5.747], [6.832, 4.005, 0.985], [4.792, 5.937, 1.731], [1.172, 4.292, 2.193], [5.955, 10.232, 0.892], [8.083, 10.299, 2.437], [9.775, 9.265, 4.582], [2.616, 6.219, 10.46], [5.128, 3.673, 3.395], [7.01, 5.717, 8.156], [7.088, 5.946, 2.966], [5.496, 5.774, 10.293], [7.515, 2.147, 2.958]], "Ti": [[1.639, 3.287, 0.719], [5.691, 6.723, 8.589], [9.835, 0.135, 4.88], [1.265, 10.691, 1.383], [7.909, 4.197, 7.407], [6.832, 5.991, 1.18], [6.542, 9.508, 2.988], [3.938, 8.067, 6.235], [5.128, 3.508, 5.211], [0.45, 4.306, 3.85], [2.105, 2.165, 5.739], [6.768, 6.256, 4.722], [8.46, 3.584, 10.875]]}}, "structure_relaxed_by_dft": {"cubic_cell_side_angstrom": 10.927, "positions_angstrom": {"Ge": [[9.836, 6.987, 0.265], [9.201, 2.507, 2.782], [6.117, 2.917, 2.226], [2.344, 6.399, 8.702], [6.889, 1.042, 6.563], [10.767, 8.226, 8.279], [0.773, 6.645, 5.61], [0.343, 0.529, 7.776], [3.991, 5.441, 0.205], [8.508, 0.671, 9.39], [5.814, 8.816, 10.783], [4.475, 0.359, 0.976], [0.923, 7.602, 2.521], [3.884, 10.6, 3.99], [9.082, 10.008, 1.056], [6.699, 9.284, 7.455], [8.698, 8.184, 5.433], [4.199, 7.106, 3.042]], "Hf": [[2.918, 9.754, 9.369], [10.903, 3.758, 8.316]], "O": [[3.435, 3.41, 5.918], [0.152, 6.778, 3.914], [1.042, 2.358, 7.332], [2.531, 6.917, 2.74], [10.414, 9.909, 8.327], [6.889, 7.764, 0.751], [1.064, 5.422, 8.1], [7.362, 0.093, 8.169], [3.941, 6.308, 7.934], [7.779, 1.949, 10.344], [7.228, 2.563, 7.482], [8.326, 8.812, 7.02], [10.529, 7.523, 6.641], [0.282, 0.374, 5.998], [5.859, 7.705, 6.789], [5.78, 1.941, 5.478], [8.358, 10.148, 10.389], [8.356, 0.705, 5.619], [1.653, 9.68, 0.014], [9.561, 4.083, 6.751], [3.071, 0.77, 5.032], [7.132, 8.36, 4.403], [1.798, 1.544, 1.116], [1.189, 2.652, 4.328], [9.59, 2.993, 1.131], [3.969, 0.268, 10.271], [3.327, 10.714, 2.256], [5.598, 10.886, 3.66], [0.961, 9.331, 2.672], [5.064, 1.911, 1.344], [3.709, 9.005, 4.663], [4.205, 8.382, 10.376], [9.429, 8.319, 1.315], [5.894, 10.446, 6.4], [3.465, 3.81, 0.357], [8.984, 4.082, 9.171], [9.649, 3.91, 3.719], [6.463, 8.501, 9.096], [8.441, 6.453, 5.416], [4.796, 6.549, 4.603], [5.086, 8.474, 2.48], [1.92, 0.154, 8.334], [0.952, 4.937, 5.503], [3.804, 9.124, 7.596], [9.884, 7.267, 9.458], [1.587, 8.038, 8.711], [0.432, 6.682, 1.08], [10.097, 1.129, 3.354], [2.284, 7.292, 6.107], [9.961, 1.451, 8.656], [0.691, 3.538, 10.167], [10.421, 0.15, 0.919], [8.612, 5.705, 0.476], [6.536, 4.673, 5.754], [6.793, 4.015, 0.975], [4.782, 5.96, 1.732], [1.219, 4.27, 2.173], [5.946, 10.245, 0.902], [8.076, 10.299, 2.447], [9.766, 9.235, 4.578], [2.595, 6.198, 10.422], [5.121, 3.72, 3.405], [7.048, 5.69, 8.156], [7.076, 5.947, 2.984], [5.515, 5.83, 10.285], [7.495, 2.17, 2.975]], "Ti": [[1.704, 3.282, 0.703], [5.706, 6.681, 8.542], [9.83, 0.122, 4.84], [1.241, 10.692, 1.367], [7.938, 4.199, 7.345], [6.829, 6.002, 1.202], [6.542, 9.501, 3.01], [3.947, 8.047, 6.235], [5.113, 3.518, 5.214], [0.496, 4.259, 3.831], [2.117, 2.163, 5.743], [6.739, 6.269, 4.744], [8.413, 3.579, 10.834]]}}, "run_times": ["melt and quench on the learned potential PET-MAD-S 1.6 (with VASP's single points, to correct its pressure), 6 runs (99 to 102 atoms): 8,041 to 10,287 s each on 4 vCPUs (AMD EPYC).", "r²SCAN+rVV10 relaxation in VASP, 6 runs (99 to 102 atoms): 763 to 4,233 s each on 16 vCPUs (AMD EPYC).", "r²SCAN response to a field in VASP, 4 runs (99 to 102 atoms): 1,202 to 3,939 s each on 16 vCPUs (AMD EPYC, Intel Xeon).", "r²SCAN response to a field in VASP (again, by damped steps, as the Born charges had missed their sum rule), 2 runs (99 to 102 atoms): 2,443 to 3,836 s each on 16 vCPUs (AMD EPYC, Intel Xeon).", "r²SCAN+rVV10 force constants in VASP, 4 runs (99 to 102 atoms): 997 to 1,540 s each on 16 vCPUs (AMD EPYC, Intel Xeon).", "r²SCAN+rVV10 elastic constants in VASP, 6 runs (99 to 102 atoms): 2,394 to 4,674 s each on 16 vCPUs (AMD EPYC, Intel Xeon).", "HSE06 levels in VASP, 4 runs (99 to 102 atoms): 327 to 402 s each on 16 vCPUs (AMD EPYC, Intel Xeon).", "r²SCAN optical spectrum in VASP, 4 runs (99 to 102 atoms): 929 to 1,216 s each on 16 vCPUs (AMD EPYC)."]}